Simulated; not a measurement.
{"formula": "RbNaCoO3", "space_group": "C2/c", "property": "band gap", "method": {"name": "HSE06, without phonons or spin–orbit coupling", "program": "dft", "known_error": "In our tests on 44 magnetic insulators of 3d metals, HSE06 missed the measured gap, mostly an edge of absorption, by 0.7 eV on average, and was usually too wide."}, "notes": ["HSE06's band edges were sought on its k-mesh, at points where the ground state's bands lie at or near their edges, and where its own levels pointed to a narrower gap. So a place that symmetry doesn't fix is usually taken from those bands, and is only rough.", "Coordinates of k are in the reciprocal axes of the conventional cell.", "The remaining notes are on the crystal's structure and ground state.", "r²SCAN+U can choose the wrong magnetic order, or give one to a crystal that really has none."], "values": {"band_gap_eV": 2.14, "gap_type": "indirect", "valence_top_at": "zone-boundary point k = (0, 0, 0.5)", "conduction_bottom_at": "near k = (0.5, 0.01, −0.5)", "least_direct_gap_eV": 2.18, "least_direct_gap_at": "zone-boundary point k = (0.5, 0.5, −0.5)", "sizes_of_the_largest_moments_within_atomic_spheres_μB": {"Co": 2.15, "O": 0.42}}, "structure": {"cell": {"a": 5.726, "b": 10.956, "c": 5.401, "beta": 95.42}, "sites": [["Rb", "4e", 0, 0.2398, 0.25], ["Na", "4e", 0, 0.9229, 0.25], ["Co", "4e", 0, 0.5516, 0.25], ["O", "4e", 0, 0.7102, 0.25], ["O", "8f", 0.2073, 0.4737, 0.5047]], "relaxed_in": "r²SCAN+U (U = 2.3 eV on Co)", "starting_structure": "a calculated one from the Alexandria database"}, "ground_state": {"method": "r²SCAN+U", "program": "dft", "energy_above_hull_meV_per_atom": 45, "band_gap_eV": 0.97, "magnetic_order": "antiferromagnetic"}, "run_times": {"this_property": ["HSE06 single point with band energies (12 atoms, 45 k-points, bands at 6 k-points, spin-polarised): 48 s on 16 vCPUs (Intel Xeon)."]}}